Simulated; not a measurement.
{"formula": "Sr2YCu2FeO7", "space_group": "Ima2", "property": "surface energy and band edges", "of": {"face": "(1 0 1)", "terminations": ["half a plane of O, with Y at 0.96 Å, Cu at 1.33 Å, Sr at 1.73 Å, FeO3 at 1.97 Å, 2 O at 2.60 Å and SrO2 at 2.77 Å beneath it as cut", "Cu, with SrO2 at 0.43 Å, half a plane of O at 0.63 Å and FeO3 at 1.24 Å beneath it as cut"]}, "method": {"name": "r²SCAN+U (U = 2.5 eV on Fe) on a slab", "program": "dft"}, "notes": ["The cut isn't flat, but goes round some atoms.", "The cut breaks 12.4 Sr–O (2.64 to 2.86 Å), 6.2 Cu–O (1.92 to 1.93 Å), 6.2 Y–O (2.40 to 2.43 Å) and 1.6 Fe–O (1.91 Å) bonds per nm², for the two new faces together.", "The slab's two sides differ, so its energy and stress are their means, and any pair of numbers is in the order of the terminations.", "With a U, the d or f electrons at a face may have several states, and no other was sought.", "The slab is bare and stoichiometric. A learned potential (PET-OMat) chose its cut.", "The remaining notes are on the crystal's structure and ground state.", "r²SCAN binds monovalent Cu in oxides too weakly against divalent Cu and the metal, by about 0.1 eV for each Cu atom in our test against measurement. So it makes Cu₂O unstable against CuO and Cu, though the real one is stable.", "r²SCAN+U can choose the wrong magnetic order, or give one to a crystal that really has none."], "caution": "Some of these results are doubtful; see the notes after them.", "values": {"mean_surface_energy_J_per_m2": null, "ionisation_energy_eV": null, "electron_affinity_eV": null}, "structure": {"cell": {"a": 22.99, "b": 5.452, "c": 5.377}, "sites": [["Sr", "8c", 0.1499, 0.0134, 0], ["Y", "4a", 0, 0, 0.0032], ["Cu", "8c", 0.0713, 0.5004, 0.0035], ["Fe", "4b", 0.25, 0.5669, 0.9555], ["O", "4b", 0.25, 0.6138, 0.6028], ["O", "8c", 0.0615, 0.2471, 0.251], ["O", "8c", 0.0644, 0.748, 0.2558], ["O", "8c", 0.1743, 0.0394, 0.5213]], "relaxed_in": "r²SCAN+U (U = 2.5 eV on Fe)", "starting_structure": "a calculated one from the Materials Project", "slab": {"atoms": 78, "thickness_A": 15.7, "surface_cell": {"a": 5.45, "b": 12.12, "gamma": 103.0}}}, "ground_state": {"method": "r²SCAN+U", "program": "dft", "energy_above_hull_meV_per_atom": 7, "magnetic_order": "antiferromagnetic"}, "notes_on_the_results": {"notes": ["As cut, the slab has an electric field inside, from a polar cut or from charge that passes between its sides, and it wasn't relaxed. Another termination of this face needn't have one. Such a field tilts a slab's levels, and makes its energy depend on its thickness. So its figures are unreliable, and none is given as a value.", "The remaining notes are on the crystal's structure and ground state.", "Learned potentials relaxed some other structures of this formula and put them higher, and DFT didn't calculate them, so one may still be lower.", "The crystal has moments on Cu, which has no U, and in our tests on such compounds the gap in r²SCAN+U was typically a third of HSE06's."], "on_the_method": {"known_error": "None applies, since it gives no value."}}, "run_times": {"this_property": ["The learned potential PET-OMat, first guess at the structure, which DFT may not use (26 atoms): 6 s on 4 vCPUs (AMD EPYC).", "The learned potential PET-OMat, screening and relaxations of candidate slabs, 9 runs: from 10 s (at most 96 atoms) to 5.7 min (at most 200 atoms, 8 faces) on 16 vCPUs, summing to 18 min.", "r²SCAN+U single point, 28 runs (spin-polarised): from 29 s (26 atoms, 88 k-points) to 37 min (104 atoms, 32 k-points, cell with vacuum) on 16 vCPUs, summing to 5.0 h.", "r²SCAN+U single point, 7 runs (spin-polarised, cell with vacuum): from 19 min (130 atoms, 40 k-points) to 31 min (156 atoms, 32 k-points) on 32 vCPUs (Intel Xeon), summing to 2.9 h.", "r²SCAN+U relaxation in a fixed cell, 6 runs (spin-polarised, cell with vacuum): from 2.7 min (104 atoms, 6 k-points, 6 steps) to 22 min (78 atoms, 21 k-points, 5 steps) on 16 vCPUs, summing to 61 min.", "r²SCAN+U relaxation in a fixed cell, 3 runs (spin-polarised, cell with vacuum): from 13 min (130 atoms, 21 k-points, 6 steps) to 21 min (156 atoms, 15 k-points, 5 steps) on 32 vCPUs (Intel Xeon), summing to 54 min.", "HSE06 single point with band energies (26 atoms, 25 k-points, bands at 6 k-points, spin-polarised): 1.9 min on 16 vCPUs (AMD EPYC).", "r²SCAN+U single point with band energies (26 atoms, 25 k-points, bands at 1 k-point, spin-polarised): 94 s on 4 vCPUs (Intel Xeon).", "r²SCAN+U single point with band energies (156 atoms, 32 k-points, bands at 17 k-points, spin-polarised, cell with vacuum): 54 min on 32 vCPUs (Intel Xeon).", "r²SCAN+U single point with band energies (26 atoms, 64 k-points, bands at 1 k-point, spin-polarised): 41 s on 16 vCPUs (Intel Xeon).", "HSE06 single point (78 atoms, 8 k-points, spin-polarised, cell with vacuum): 45 min on 16 vCPUs (Intel Xeon).", "HSE06 single point, 2 runs (spin-polarised, cell with vacuum): 14 min (78 atoms, 8 k-points) and 32 min (104 atoms, 6 k-points) on 32 vCPUs (Intel Xeon).", "Together these used 290 vCPU-hours.", "These runs were for 7 cuts of its faces together."]}}